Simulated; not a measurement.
{"formula": "RbYHgCl6", "space_group": "P-31c", "property": "Bader charges", "method": {"name": "r²SCAN+rVV10, with Bader's analysis of the density", "program": "our DFT code", "known_error": "In our tests on over 100 crystals, our DFT code's and VASP's mean charges of an element differed by 0.01 e in the median, and by about 0.3 e at most, in perchlorates, where our DFT code's match a calculation with all the electrons."}, "notes": ["A Bader charge is not an oxidation state: in a salt it's usually smaller, and in an alloy it also counts how the atoms share the space.", "Our own script averages the atoms' charges, and gives any maximum of the density on a bond between two like atoms of a non-metal or metalloid to those atoms.", "The values leave out spin–orbit coupling.", "The remaining notes are on the crystal's structure and ground state.", "The gap of a halide in r²SCAN+rVV10 is typically 25 to 35% too narrow, by our tests."], "structure": {"cell": {"a": 6.921, "c": 13.832}, "sites": [["Rb", "2b", 0, 0, 0], ["Y", "2c", "1/3", "2/3", 0.25], ["Hg", "2d", "2/3", "1/3", 0.25], ["Cl", "12i", 0.0039, 0.3787, 0.1387]], "relaxed_in": "r²SCAN+rVV10", "starting_structure": "a calculated one from the Alexandria database"}, "values": {"mean_charges_e": {"Rb": 0.89, "Y": 2.19, "Hg": 0.98, "Cl": -0.68}, "mean_basin_volumes_Å3": {"Rb": 29.2, "Y": 14.0, "Hg": 19.8, "Cl": 35.0}}, "ground_state": {"method": "r²SCAN+rVV10", "program": "our DFT code", "energy_above_hull_meV_per_atom": 51, "magnetic_order": "none"}, "notes_on_the_results": {"notes": ["The basins leave out 5% of the cell, where the density is under 0.001 electrons per bohr³."]}, "run_times": {"this_property": ["Our DFT code, r²SCAN+rVV10 single point with Bader charges (18 atoms, 75 k-points): 17 s on 16 vCPUs (Intel Xeon)."]}}